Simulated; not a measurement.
{"formula": "SrCaCoF7", "space_group": "Pnma", "property": "lattice thermal conductivity", "of": {"temperature_K": 600}, "method": {"name": "the phonons' Boltzmann equation with three-phonon, four-phonon and isotope scattering but none by spins, and wave-like tunnelling between branches, on forces from r²SCAN+U", "program": "The DFT code, phono3py 4.13 and FourPhonon 1.3, with our own scripts for the force constants", "known_error": "In our tests near 300 K, some in PBEsol, crystals that were too anharmonic for this method or had imaginary modes came out at 0.3 to 4 times the measured value."}, "notes": ["The crystal is taken as perfectly ordered, and any mixing of its elements on one kind of site, as in a solid solution, would usually lower the conductivity, and greatly if their masses differ widely.", "The forces are those of the antiferromagnetic state that was calculated, at 0 K. Heat that the spins carry is left out, and so is their scattering of phonons. That scattering would lower the lattice's part, above all where the spins are disordered. In our test at 300 K, MnF₂, MnO and MnTe, and NiO and Fe₂O₃ with a U, came out at 0.7 to 1.4 times their measured conductivities, but Cr₂O₃ at 3.4 times.", "An element's sites are numbered in the order in which the structure lists them.", "Wavevectors q are in the reciprocal axes of the conventional cell.", "The remaining notes are on the crystal's structure and ground state.", "In our tests on five chlorides and bromides, the gap in r²SCAN with a U was up to 1.5 eV too narrow. We have tested no fluoride, whose gap may be several eV too narrow.", "r²SCAN+U can choose the wrong magnetic order, or give one to a crystal that really has none."], "caution": "Some of these results are doubtful; see the notes after them.", "values": {"conductivity_W_per_m_K": null}, "structure": {"cell": {"a": 7.923, "b": 7.282, "c": 9.875}, "sites": [["Sr", "4c", 0.1931, 0.25, 0.1099], ["Ca", "4c", 0.3789, 0.25, 0.7552], ["Co", "4c", 0.1795, 0.25, 0.4448], ["F", "4c", 0.1242, 0.25, 0.8625], ["F", "4c", 0.384, 0.25, 0.3566], ["F", "4c", 0.4638, 0.25, 0.9796], ["F", "8d", 0.1082, 0.0627, 0.3147], ["F", "8d", 0.2401, 0.5758, 0.0791]], "relaxed_in": "r²SCAN+U (U = 2.3 eV on Co)", "starting_structure": "a guess, made by putting other elements into another crystal's structure, and relaxing or resizing it with learned potentials"}, "ground_state": {"method": "r²SCAN+U", "program": "dft", "energy_above_hull_meV_per_atom": 5, "magnetic_order": "antiferromagnetic"}, "notes_on_the_results": {"notes": ["The conductivity isn't settled, since at 600 K the calculated widths of its phonons are on average 16.7% of their frequencies, counting none as over 100%, and we trust this perturbation theory only up to 8%. Without four-phonon scattering, whose calculated rates are unsure once they are so high, the mean width would be 9.5%. The fitted force constants give no imaginary phonon.", "The solution itself came to 0.97 W/(m K), as a mean over directions. That and the figures below may be far off, and count as no values. In our tests, crystals that were too anharmonic mostly came out at 0.4 to 0.9 times their measured conductivities, but CuI at 4 times. The force constants were fitted to the forces in 36 randomly displaced supercells, with Born charges found by perturbation theory with PBEsol+U, on the crystal as relaxed in that, with a U of 3.32 eV on Co.", "By direction, the solution came to 0.93 W/(m K) along a, 0.88 along b and 1.09 along c.", "The heat capacity is 2.80 MJ/(m³ K). In displacements as large as classical thermal motion's, the cubic forces are 30% of the harmonic ones. The strongest bonds set that figure, which says little of a loosely held atom. Over all the modes, most of which carry little heat, the phonons' widths are on average 16.7% of their frequencies, and would be 9.5% without four-phonon scattering. Four-phonon collisions make 33% of the scattering of those that carry the heat.", "Half of the heat is carried by phonons below 72 cm⁻¹, and nine tenths below 345, in a spectrum that reaches 615. Half is carried by free paths of over 0.64 nm, in modes that hold 1.9% of the heat capacity. Half is carried by phonons that are faster than 1.8 km/s, and half by those that live longer than 0.37 ps. These medians follow whichever modes still carry the heat, so more scattering can raise them.", "By frequency, in steps of 50 cm⁻¹ from zero, the shares of the heat are 40, 19, 12, 8, 6, 4, 3, 3, 2 and 3%, with 2% above 500. By branch, counted from the lowest at each wavevector, the first 6 carry 18, 15, 7, 4, 3 and 1%, and the other 114 together 52%.", "These are the 8 modes with the largest shares of the heat on this mesh of 125 wavevectors, each with its number of equivalent wavevectors, its frequency, speed and lifetime, and their joint share: branch 3 at q = (0, 0, 1/5), ×2, 40 cm⁻¹, 5.7 km/s, 2.1 ps, 4.3%; branch 2 at q = (0, 1/5, 1/5), ×4, 39 cm⁻¹, 3.3 km/s, 2.2 ps, 3.8%; branch 2 at q = (1/5, 0, 1/5), ×4, 33 cm⁻¹, 2.9 km/s, 2.9 ps, 3.6%; branch 1 at q = (0, 1/5, 0), ×2, 13 cm⁻¹, 1.6 km/s, 13 ps, 3.3%; branch 2 at q = (0, 1/5, 0), ×2, 26 cm⁻¹, 2.6 km/s, 4.6 ps, 3.0%; branch 1 at q = (1/5, 0, 1/5), ×4, 23 cm⁻¹, 2.2 km/s, 4.0 ps, 2.8%; branch 5 at q = (1/5, 1/5, 0), ×4, 57 cm⁻¹, 3.2 km/s, 1.6 ps, 2.5%; branch 4 at q = (1/5, 0, 0), ×2, 45 cm⁻¹, 4.9 km/s, 1.1 ps, 2.4%. The modes nearest Γ also stand for the longer waves that the mesh misses, so their shares, and those of the lowest frequencies, depend on the mesh. The four-phonon rates are sampled at random, so the lifetime and share of a mode that is scattered mostly that way can be far off.", "It would be 19% higher without four-phonon scattering, the same with one isotope of each element, and the same by relaxation times, which treat every collision as resisting the flow. Tunnelling between modes gives 74% of it, or 0.72 W/(m K), which is left out of the shares of the heat above. Our own correction for the longest sound waves, which phono3py's mesh samples poorly, gives 3% of the conductivity. In grains of 100 nm, whose walls scatter every phonon, it is 0.96 W/(m K), or 99% as much. That includes 0.72 W/(m K) of tunnelling, which was calculated again with the walls' scattering added to the modes' widths. Of the heat in those grains, tunnelling aside, half is carried below 78 cm⁻¹ and nine tenths below 353, and the lowest three branches carry 37%. With tunnelling, the conductivity within such a grain is 0.92 W/(m K) along a, 0.87 along b and 1.07 along c. Tunnelling isn't calculated again for the mean values without four-phonon scattering and with one isotope of each element, but is held at 0.72 W/(m K).", "By the fitted force constants, the lowest optical mode at Γ is 48 cm⁻¹, with 91% of its kinetic energy on F (42% on F2 and 27% on F4); and the lowest mode of the waves that double the cell, at q = (0, 1/2, 0), is 36 cm⁻¹, moving the atoms mostly along a, with 38% of its kinetic energy on F (12% on F5), 33% on Sr, 18% on Co and 12% on Ca. Under 40 cm⁻¹ the fit can be off by tens of cm⁻¹, and can hide a weak instability. A mode can be low because its atoms are heavy, so these shares needn't show which atom is held most loosely.", "At 600 K its phonons are strongly damped. Heat then also shifts their frequencies, which is left out, and can change the value by a third or more.", "A separate calculation of its harmonic spectrum, by frozen waves, found no imaginary mode at its own wavevectors."]}, "run_times": {"this_property": ["Drawing of randomly displaced supercells: 3 s on 4 vCPUs (Intel Xeon).", "r²SCAN+U single point, 40 runs (spin-polarised): from 39 s (120 atoms, 2 k-points) to 9.2 min (200 atoms, 4 k-points) on 16 vCPUs, summing to 1.8 h.", "PBEsol+U single point, 2 runs (40 atoms, 24 k-points, spin-polarised): 24 to 31 s each on 16 vCPUs.", "PBEsol+U search for the lowest filling of the orbitals (40 atoms, 4 k-points, spin-polarised, light settings): 2.7 min on 4 vCPUs (AMD EPYC).", "PBEsol+U relaxation, 2 runs (40 atoms, spin-polarised): 55 s (24 k-points, 7 steps) and 76 s (72 k-points, 2 steps) on 16 vCPUs (AMD EPYC).", "PBEsol+U single point with band energies, 2 runs (40 atoms, 72 k-points, spin-polarised): 2.1 min (bands at 54 k-points) and 2.6 min (bands at 21 k-points) on 16 vCPUs.", "PBEsol+U DFPT permittivity and Born charges with their ground state (40 atoms, 36 k-points, 96-point k-mesh for the field's response in a reduced basis, spin-polarised): 8.0 min on 32 vCPUs (AMD EPYC).", "phono3py and FourPhonon, phonon Boltzmann transport with three-phonon scattering and randomly sampled four-phonon processes, after a fit of force constants to given forces (40 atoms, 125 three-phonon q-points): 8.2 min on 16 vCPUs (Intel Xeon).", "Together these used 37 vCPU-hours."]}}